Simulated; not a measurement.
{"formula": "C22H18F4I2N2S2", "space_group": "P-1", "property": "relaxed structure and formation energy", "method": {"name": "r²SCAN+rVV10", "program": "dft", "known_error": "On molecular and organic crystals with hydrogen in our tests, none with a Hubbard U, it put 14 formation energies 0.1 eV per atom below their measured enthalpies, and made volumes 5% too small, on average. Its competing phases and elements may have used any of our builds. Put on one zero, their energies agreed within 0.13 meV per atom in nine of ten, but about one magnetic run in fifty ended in another state."}, "notes": ["The values with spin–orbit coupling rest on a further run, with no atom moved. All the others leave it out.", "The hull is built from a list of measured and predicted phases of these elements, in the same method. Most of those were relaxed by a learned potential and then loosely by DFT, which in a few left the potential's cell as it was.", "The formation energy leaves out zero-point energy, which matters with so much hydrogen, and in our tests those of compounds rich in N–H bonds lay 0.06 to 0.19 eV per atom below their measured enthalpies.", "The cohesive energy is relative to free atoms, and not to free molecules.", "An organic compound can lie far above the hull and still keep, since its bonds change only over high barriers.", "The groups are judged by their atoms' distances, and leave out bonds to metals.", "A label such as C1 counts that element's sites, in the structure's order.", "The formation energy is relative to graphite, H₂ molecules, N₂ molecules, orthorhombic S₈, solid I₂ and F₂ molecules.", "Our list of phases has no other structure of this formula, so none was compared.", "In a crystal of molecules, the gap in r²SCAN+rVV10 was typically 35 to 45% narrower than by G₀W₀ in our tests."], "values": {"formation_energy_eV_per_atom": -0.167, "energy_above_hull_meV_per_atom": 266, "cohesive_energy_eV_per_atom": 4.84, "band_gap_eV": 2.73, "gap_is_direct": false, "least_direct_gap_eV": 2.74, "density_g_per_cm3": 2.05, "volume_Å3_per_atom": 11.43, "magnetic_order": "none", "formation_energy_with_spin_orbit_eV_per_atom": -0.167, "band_gap_with_spin_orbit_eV": 2.7, "least_direct_gap_with_spin_orbit_eV": 2.71, "covalent_groups_of_non_metals_per_formula_unit": {"C8H9NS": 2, "C6F4I2": 1}, "dimensions_of_bonding": 0, "is_polar": false, "nearest_neighbours_Å": {"H–N": 1.01, "C–H": 1.08, "C–N": 1.32, "C–F": 1.34, "C–C": 1.38, "C–S": 1.68, "C–I": 2.08}, "neighbours": {"C1": "3 H (2 at 1.09 and 1 at 1.10 Å) and 1 C at 1.50 Å", "C2": "1 N at 1.32 Å, 1 C at 1.48 Å (N–C–C 117°) and 1 S at 1.68 Å", "C3 and C4": "3 C at 1.40 to 1.50 Å", "C5, C7, C8 and C11": "1 H at 1.08 to 1.09 Å and 2 C at 1.39 to 1.40 Å (C–C–C 120 to 122°)", "C6": "2 C at 1.39 Å (118° apart) and 1 I at 2.08 Å", "C9 and C10": "1 F at 1.34 Å and 2 C at 1.38 to 1.39 Å", "H1, H2, H5, H6, H7, H8 and H9": "1 C at 1.08 to 1.10 Å", "H3": "1 N at 1.01 Å", "H4": "1 N at 1.03 Å, facing 1 S at 2.30 Å (N–H···S 171°)", "N": "2 H at 1.01 and 1.03 Å (118° apart) and 1 C at 1.32 Å", "S": "1 C at 1.68 Å", "I": "1 C at 2.08 Å", "F1 and F2": "1 C at 1.34 Å"}, "lowest_mixture_of_other_formulas": [{"formula": "C", "share_of_atoms": 0.405}, {"formula": "NH4(HF)3F", "space_group": "R3c", "share_of_atoms": 0.24, "formation_energy_eV_per_atom": -1.365, "structure_is_from": "the Materials Project"}, {"formula": "CH4", "space_group": "I-43m", "share_of_atoms": 0.175, "formation_energy_eV_per_atom": -0.258, "structure_is_from": "the Materials Project"}, {"formula": "NH4I3", "space_group": "Pnma", "share_of_atoms": 0.08, "formation_energy_eV_per_atom": -0.387, "structure_is_from": "the Materials Project"}, {"formula": "NH4I", "space_group": "P4/nmm", "share_of_atoms": 0.06, "formation_energy_eV_per_atom": -0.499, "structure_is_from": "the Materials Project"}, {"formula": "S", "share_of_atoms": 0.04}], "energy_above_that_mixture_meV_per_atom": 266}, "structure": {"cell": {"a": 8.031, "b": 8.425, "c": 9.251, "alpha": 100.07, "beta": 92.2, "gamma": 111.11}, "sites": [["C", "2i", 0.0346, 0.4202, 0.207], ["C", "2i", 0.1359, 0.8308, 0.5999], ["C", "2i", 0.1454, 0.6024, 0.7396], ["C", "2i", 0.225, 0.7191, 0.6475], ["C", "2i", 0.2421, 0.5074, 0.7846], ["C", "2i", 0.3441, 0.974, 0.072], ["C", "2i", 0.3943, 0.7373, 0.6029], ["C", "2i", 0.4079, 0.5218, 0.737], ["C", "2i", 0.4139, 0.1157, 0.005], ["C", "2i", 0.4321, 0.8588, 0.0653], ["C", "2i", 0.4841, 0.6372, 0.6455], ["H", "2i", 0.0467, 0.4737, 0.1072], ["H", "2i", 0.0567, 0.2982, 0.1832], ["H", "2i", 0.0817, 0.3785, 0.5035], ["H", "2i", 0.0914, 0.1769, 0.5131], ["H", "2i", 0.1449, 0.5124, 0.2882], ["H", "2i", 0.1856, 0.4205, 0.859], ["H", "2i", 0.4547, 0.831, 0.5348], ["H", "2i", 0.3854, 0.3483, 0.3905], ["H", "2i", 0.4784, 0.4457, 0.774], ["N", "2i", 0.0268, 0.2476, 0.472], ["S", "2i", 0.2408, 0.0477, 0.6408], ["I", "2i", 0.1169, 0.9392, 0.1834], ["F", "2i", 0.334, 0.2301, 0.0064], ["F", "2i", 0.3698, 0.72, 0.1276]], "relaxed_in": "r²SCAN+rVV10", "before_relaxation": {"source": "a measured one from the Crystallography Open Database", "space_group": "P-1", "cell": {"a": 8.192, "b": 8.623, "c": 9.694, "alpha": 97.91, "beta": 93.3, "gamma": 112.07}, "sites": [["C", "2i", 0.0175, 0.4008, 0.2004], ["C", "2i", 0.1281, 0.828, 0.5993], ["C", "2i", 0.1422, 0.6099, 0.7415], ["C", "2i", 0.2131, 0.7157, 0.6465], ["C", "2i", 0.2395, 0.5118, 0.7844], ["C", "2i", 0.3532, 0.9797, 0.0746], ["C", "2i", 0.373, 0.7247, 0.5967], ["C", "2i", 0.3915, 0.5238, 0.7303], ["C", "2i", 0.4219, 0.1155, 0.0038], ["C", "2i", 0.4338, 0.8646, 0.0688], ["C", "2i", 0.4607, 0.6274, 0.6376], ["H", "2i", 0.0127, 0.4281, 0.1079], ["H", "2i", 0.0295, 0.2938, 0.1954], ["H", "2i", 0.044, 0.347, 0.511], ["H", "2i", 0.082, 0.189, 0.505], ["H", "2i", 0.1173, 0.4878, 0.2589], ["H", "2i", 0.1976, 0.4404, 0.8493], ["H", "2i", 0.421, 0.7983, 0.5346], ["H", "2i", 0.4346, 0.3673, 0.3979], ["H", "2i", 0.4508, 0.458, 0.758], ["N", "2i", 0.0257, 0.2467, 0.481], ["S", "2i", 0.227, 0.0378, 0.6484], ["I", "2i", 0.1356, 0.9539, 0.1845], ["F", "2i", 0.3488, 0.2312, 0.0042], ["F", "2i", 0.3717, 0.7311, 0.1343]]}}, "measured": ["Measured at 296 K: a = 8.192 Å, b = 8.623 Å, c = 9.694 Å, α = 97.91°, β = 93.30° and γ = 112.07° (Eccles et al., Crystal Growth & Design, 2015; COD 4513252). The relaxed volume is 8.4% smaller. In the measured cell, the relaxed fractional coordinates put every atom but H within 0.19 Å of its measured place, and every H within 0.39 Å. A measured place of H is often rough, above all where it was found with X-rays, which hardly see H and put it too near the atom that it is bonded to."], "notes_on_the_results": {"notes": ["DFT reaches this structure both by itself and after a learned potential has taken the relaxation's first steps. No distortion of lower symmetry was looked for, except any that an order of spins or orbitals brings, so the crystal may be unstable against one.", "Its volume ends 8% smaller than in the measured structure from which it began. The calculation leaves out thermal and zero-point expansion.", "The strongest bonds, judged by their lengths, form separate C₈H₉NS and C₆I₂F₄ groups, and the shortest contact between those is H–H at 2.26 Å. That joins two of one kind of part, and not parts of different kinds. Between atoms other than H it is C–F at 3.01 Å.", "No moments survive from a start with parallel spins.", "The band gap is indirect, from the zone-boundary point k = (0.5, 0, −0.5) to a point near k = (−0.4, 0.5, 0.29). The least direct gap lies at the zone-boundary point k = (0.5, −0.5, 0.5). Here k is in the reciprocal axes of the conventional cell."]}, "run_times": {"relaxation_and_ground_state": ["The learned potential PET-MAD, first guess at the structure, which DFT may not use (50 atoms): 22 s on 4 vCPUs (Intel Xeon).", "r²SCAN+rVV10 single point, 3 runs (50 atoms): from 13 s (12 k-points) to 19 s (18 k-points, spin-polarised) on 16 vCPUs (Intel Xeon), summing to 50 s.", "r²SCAN+rVV10 relaxation, 4 runs (50 atoms): from 15 s (18 k-points, 2 steps) to 47 s (18 k-points, 14 steps) on 16 vCPUs, summing to 1.9 min.", "r²SCAN+rVV10 single point with band energies, 3 runs (50 atoms, 18 k-points): from 34 s (bands at 107 k-points) to 64 s (bands at 82 k-points) on 16 vCPUs (Intel Xeon), summing to 2.3 min.", "r²SCAN+rVV10+SOC single point with band energies (50 atoms, 12 k-points, bands at 13 k-points): 28 s on 16 vCPUs (Intel Xeon).", "Together these used 89 vCPU-minutes."]}}